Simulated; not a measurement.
{"formula": "La2TiRh3Ge4", "space_group": "P-4m2", "property": "relaxed structure and formation energy", "method": {"name": "r²SCAN", "program": "dft", "known_error": "On alloys and other crystals with few anions or none in our tests, it missed measured formation enthalpies by 0.05 eV per atom and volumes by 1.5% on average. Its competing phases and elements may have used any of our builds. Put on one zero, their energies agreed within 0.13 meV per atom in nine of ten, but about one magnetic run in fifty ended in another state."}, "notes": ["A learned potential took the relaxation's first steps, and DFT finished it. No distortion of lower symmetry was looked for, except any that an order of spins or orbitals brings, so the crystal may be unstable against one.", "The hull is built from a list of measured and predicted phases of these elements, in the same method. Most of those were relaxed by a learned potential and then loosely by DFT, which in a few left the potential's cell as it was.", "In our tests the cohesive energies of 22 transition metals missed by 0.4 eV per atom on average, and a compound carries its elements' errors in proportion.", "The states at the Fermi level are averaged over about 0.1 eV.", "A label such as Rh1 counts that element's sites, in the structure's order.", "Our list of phases has no other structure of this formula, so none was compared."], "structure": {"cell": {"a": 4.251, "c": 10.617}, "sites": [["La", "2g", 0, 0.5, 0.2598], ["Ti", "1a", 0, 0, 0], ["Rh", "1b", 0.5, 0.5, 0], ["Rh", "2g", 0, 0.5, 0.6197], ["Ge", "1c", 0.5, 0.5, 0.5], ["Ge", "1d", 0, 0, 0.5], ["Ge", "2g", 0, 0.5, 0.8587]], "relaxed_in": "r²SCAN", "before_relaxation": {"source": "a calculated one from the Alexandria database", "space_group": "P-4m2", "cell": {"a": 4.269, "c": 10.674}, "sites": [["La", "2g", 0, 0.5, 0.2595], ["Ti", "1a", 0, 0, 0], ["Rh", "1b", 0.5, 0.5, 0], ["Rh", "2g", 0, 0.5, 0.6214], ["Ge", "1c", 0.5, 0.5, 0.5], ["Ge", "1d", 0, 0, 0.5], ["Ge", "2g", 0, 0.5, 0.8584]]}}, "values": {"formation_energy_eV_per_atom": -0.872, "energy_above_hull_meV_per_atom": 67, "cohesive_energy_eV_per_atom": 5.31, "band_gap_eV": 0.0, "states_at_fermi_level_per_eV_per_atom": 0.68, "unenhanced_sommerfeld_coefficient_mJ_per_K2_per_mol_of_atoms": 1.61, "density_g_per_cm3": 8.01, "volume_Å3_per_atom": 19.18, "magnetic_order": "none", "dimensions_of_bonding": 3, "is_polar": false, "nearest_neighbours_Å": {"Rh–Ge": 2.48, "Ti–Ge": 2.6, "La–Ge": 3.26}, "neighbours": {"La": "8 Ge (4 at 3.26 and 4 at 3.32 Å), 6 Rh (4 at 3.27 and 2 at 3.48 Å) and 2 Ti at 3.48 Å", "Ti": "4 Ge at 2.60 Å, 4 Rh at 3.01 Å and 4 La at 3.48 Å", "Rh1": "4 Ge at 2.60 Å, 4 Ti at 3.01 Å and 4 La at 3.48 Å", "Rh2": "5 Ge (4 at 2.48 and 1 at 2.54 Å) and 4 La at 3.27 Å", "Ge1 and Ge2": "4 Rh at 2.48 Å, 4 Ge at 3.01 Å and 4 La at 3.32 Å", "Ge3": "3 Rh (1 at 2.54 and 2 at 2.60 Å), 2 Ti at 2.60 Å and 4 La at 3.26 Å"}, "shortest_distances_of_other_pairs_Å": {"Rh–Rh": 3.94}, "lowest_mixture_of_other_formulas": [{"formula": "LaRh2Ge2", "space_group": "I4/mmm", "share_of_atoms": 0.5, "formation_energy_eV_per_atom": -0.967, "structure_is_from": "the Materials Project"}, {"formula": "La3Rh4Ge4", "space_group": "Immm", "share_of_atoms": 0.22, "formation_energy_eV_per_atom": -0.993, "structure_is_from": "the Materials Project"}, {"formula": "Ti5Ge3", "space_group": "P6_3/mcm", "share_of_atoms": 0.16, "formation_energy_eV_per_atom": -0.75, "structure_is_from": "the Materials Project"}, {"formula": "La2RhGe3", "space_group": "P6/mmm", "share_of_atoms": 0.12, "formation_energy_eV_per_atom": -0.969, "structure_is_by_analogy": true}], "energy_above_that_mixture_meV_per_atom": 67}, "notes_on_the_results": {"notes": ["The formation energy is relative to double hcp La, ω-Ti (lower in r²SCAN than its usual form), fcc Rh and diamond Ge.", "No lower state came from starting with parallel or opposed spins."]}, "run_times": {"relaxation_and_ground_state": ["The learned potential PET-MAD, first guess at the structure, which DFT may not use (10 atoms): 14 s on 4 vCPUs (AMD EPYC).", "r²SCAN single point, 9 runs (10 atoms): from 13 s (196 k-points, light settings) to 32 s (432 k-points) on 4 vCPUs (AMD EPYC), summing to 3.2 min.", "r²SCAN single point, 3 runs (20 atoms, spin-polarised, light settings): from 20 s (98 k-points) to 26 s (128 k-points) on 16 vCPUs (AMD EPYC), summing to 68 s.", "r²SCAN relaxation (10 atoms, 196 k-points, 4 steps): 20 s on 4 vCPUs (AMD EPYC).", "r²SCAN single point with band energies (10 atoms, 256 k-points, bands at 115 k-points): 14 s on 16 vCPUs (AMD EPYC).", "Together these used 37 vCPU-minutes."]}}